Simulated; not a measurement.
{"formula": "TiMo3N4", "space_group": "Pm-3m", "property": "plasma frequency and Fermi velocity", "method": {"name": "r²SCAN", "program": "The DFT code and BoltzTraP2 26.3.1", "known_error": "In our tests on 28 metals, its plasma frequencies missed the measured ones by 13% in the median and were mostly too high, most of all in the magnets Fe and FeSn, at 1.7 and 2.6 times the measured."}, "notes": ["BoltzTraP2 interpolated the bands from 231 irreducible k-points. The sums over the Fermi surface are at 300 K, without spin–orbit coupling, averaged over magnetic domains. The plasma frequency is Drude's, unscreened. All electrons are taken to have one mean free path λ, which isn't calculated. Correlations that make electrons heavier are left out.", "These are the figures of the magnetic order that is given, and can change much with that order."], "caution": "The crystal's structure or ground state is in some doubt; see the notes after the results.", "values": {"plasma_frequency_eV": 6.07, "rms_fermi_velocity_1e5_m_per_s": 5.11, "resistivity_times_mean_free_path_1e-16_ohm_m2": 7.56, "spin_polarisation_of_current_percent": 4}, "structure": {"cell": {"a": 4.32}, "sites": [["Ti", "1a", 0, 0, 0], ["Mo", "3c", 0, 0.5, 0.5], ["N", "1b", 0.5, 0.5, 0.5], ["N", "3d", 0.5, 0, 0]], "relaxed_in": "r²SCAN", "starting_structure": "an ordered model of a disordered alloy, made by putting other elements into a structure from the Materials Project or the Crystallography Open Database and relaxing it with the learned potential PET-OMat"}, "ground_state": {"method": "r²SCAN", "program": "dft", "energy_above_hull_meV_per_atom": 311, "magnetic_order": "ferrimagnetic"}, "notes_on_the_results": {"notes": ["The mean plasma frequency is 4.37 eV for the majority spin and 4.21 eV for the minority spin, which add in squares. In these sums the two spins have 0.28 and 0.27 states per eV and atom, with root-mean-square velocities of 5.16 and 5.06 × 10⁵ m/s. With one relaxation time, the current's spin polarisation is 4%, in favour of the majority spin.", "The remaining notes are on the crystal's structure and ground state.", "Only some starts reach its moments, and DFT often gives such a metal moments that the real one lacks, so this one's may not be real."]}, "run_times": {"this_property": ["r²SCAN single point with band energies, 3 runs (8 atoms, 1,024 k-points, spin-polarised): from 10 s (bands at 100 k-points) to 12 s (bands at 320 k-points) on 16 vCPUs (AMD EPYC), summing to 33 s.", "BoltzTraP2, band interpolation and Boltzmann transport, 2 runs (8 atoms, 17 bands): 19 s (100 irreducible k-points) and 20 s (231 irreducible k-points) on 4 vCPUs (AMD EPYC).", "Together these used 11 vCPU-minutes."]}}